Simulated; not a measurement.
{"formula": "C4H10CdCl4F6N2", "space_group": "C2/c", "property": "electronic permittivity and Born charges", "method": {"name": "HSE06 perturbation theory, with the ions held, on the structure from r²SCAN+rVV10", "program": "dft", "known_error": "In our tests of HSE06 on 19 crystals without moments, the electronic permittivity was typically 2% from the measured one, and at worst 35% too low, but no tested crystal was molecular or hydrogen-bonded."}, "notes": ["The indices and the reflectance, at normal incidence, hold well below the gap and above the vibrations, and the polarisability is by Clausius and Mossotti's relation. A single permittivity is a mean over directions, and the single index and the reflectance follow from the mean electronic permittivity. The principal indices are listed lowest first, and the birefringence is their spread.", "Tensors have x along a and y in the plane of a and b, and a Born tensor is that of the atom at its site's listed position, with a row for each direction of the field. An element's sites are numbered in the structure's order.", "The structure's stability wasn't tested in HSE06.", "The remaining notes are on the crystal's structure and ground state.", "The gap in r²SCAN+rVV10 is typically 20 to 30% too narrow, by our tests."], "values": {"electronic_permittivity": 2.45, "refractive_index": 1.56, "principal_refractive_indices": [1.528, 1.58, 1.584], "birefringence": 0.056, "reflectance_below_the_gap": 0.048, "electronic_polarisability_Å3_per_formula_unit": 25.0, "electronic_permittivity_tensor": [[2.33, 0, 0.01], [0, 2.51, 0], [0.01, 0, 2.5]], "born_charges_e": [{"site": "N", "mean": -0.72, "tensor": [[-0.6, -0.05, -0.05], [-0.13, -0.85, -0.12], [-0.16, -0.07, -0.72]]}, {"site": "H1", "mean": 0.13, "tensor": [[0.09, 0, 0.09], [0.03, 0.11, 0], [0.07, 0.03, 0.2]]}, {"site": "H2", "mean": 0.15, "tensor": [[0.08, 0.08, 0], [0.05, 0.22, 0.01], [-0.02, -0.01, 0.14]]}, {"site": "H3", "mean": 0.49, "tensor": [[0.23, 0.02, -0.06], [0.02, 0.23, 0.04], [0.02, 0, 1.01]]}, {"site": "H4", "mean": 0.55, "tensor": [[0.19, -0.13, 0.03], [-0.01, 1.25, -0.17], [-0.01, -0.16, 0.22]]}, {"site": "H5", "mean": 0.52, "tensor": [[0.59, 0.31, 0.31], [0.35, 0.48, 0.26], [0.34, 0.27, 0.48]]}, {"site": "Cd", "mean": 2.35, "tensor": [[1.89, -0.03, 0.01], [-0.03, 2.56, -0.1], [-0.06, 0.08, 2.59]]}, {"site": "C1", "mean": 2.14, "tensor": [[2.39, -0.12, -0.23], [-0.05, 2.04, -0.05], [-0.09, -0.04, 1.98]]}, {"site": "C2", "mean": 0.13, "tensor": [[0.3, -0.18, -0.28], [-0.19, 0.05, 0.06], [-0.24, 0.07, 0.04]]}, {"site": "Cl1", "mean": -1.14, "tensor": [[-1.06, -0.07, 0.02], [-0.05, -1.23, -0.08], [0, -0.12, -1.13]]}, {"site": "Cl2", "mean": -1.24, "tensor": [[-0.77, -0.07, -0.15], [-0.08, -1.47, 0.44], [-0.13, 0.44, -1.49]]}, {"site": "F1", "mean": -0.74, "tensor": [[-1.26, 0.16, 0.35], [0.17, -0.38, -0.08], [0.39, -0.09, -0.58]]}, {"site": "F2", "mean": -0.7, "tensor": [[-0.56, 0.01, -0.04], [-0.11, -1.08, -0.28], [-0.07, -0.22, -0.47]]}, {"site": "F3", "mean": -0.73, "tensor": [[-0.57, -0.02, 0.02], [0.03, -0.65, 0.41], [-0.07, 0.37, -0.99]]}]}, "structure": {"cell": {"a": 24.535, "b": 7.187, "c": 7.309, "beta": 87.7}, "sites": [["N", "8f", 0.1491, 0.2249, 0.4721], ["H", "8f", 0.094, 0.2208, 0.7002], ["H", "8f", 0.103, 0.4422, 0.5934], ["H", "8f", 0.1506, 0.2569, 0.3338], ["H", "8f", 0.1519, 0.0807, 0.482], ["H", "8f", 0.1831, 0.2826, 0.5305], ["Cd", "4c", 0.25, 0.25, 0], ["C", "8f", 0.05, 0.2609, 0.4556], ["C", "8f", 0.0991, 0.2933, 0.5697], ["Cl", "8f", 0.1459, 0.2088, 0.0286], ["Cl", "8f", 0.2374, 0.442, 0.6951], ["F", "8f", 0.004, 0.2997, 0.5518], ["F", "8f", 0.0471, 0.0843, 0.3962], ["F", "8f", 0.0521, 0.3708, 0.3061]], "relaxed_in": "r²SCAN+rVV10", "starting_structure": "a measured one from the Crystallography Open Database"}, "ground_state": {"method": "r²SCAN+rVV10", "program": "dft", "energy_above_hull_meV_per_atom": 91, "magnetic_order": "none"}, "notes_on_the_results": {"notes": ["Light that passes straight through the layers has indices of 1.580 and 1.584, which differ by 0.004.", "The remaining notes are on the crystal's structure and ground state.", "Its volume ends 7% smaller than in the measured structure from which it began. The calculation leaves out thermal and zero-point expansion."]}, "run_times": {"this_property": ["HSE06 single point (54 atoms, 6 k-points): 34 s on 16 vCPUs (Intel Xeon).", "HSE06 DFPT permittivity and Born charges with their ground state (54 atoms, 6 k-points, further k-points of its own for the field's response): 63 s on 32 vCPUs (AMD EPYC).", "Together these used 43 vCPU-minutes."]}}